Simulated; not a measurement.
{"formula": "Ti2FeRu2Rh3B2", "space_group": "Pbam", "property": "magnetic ground state among collinear orders", "method": {"name": "r²SCAN", "program": "dft", "known_error": "On metals of V to Ni other than oxides and halides in our tests, it told rightly whether a magnet has a net moment or is an antiferromagnet in 82 of 96, made strong magnets' net moments 14% too large on average, and gave moments to 13 of 22 that have no magnetic order. Its competing phases and elements may have used any of our builds. Put on one zero, their energies agreed within 0.13 meV per atom in nine of ten, but about one magnetic run in fifty ended in another state."}, "notes": ["The moments are spins alone, and a site's is that within a sphere whose radius is about 0.4 of its atom's shortest bond.", "A label such as Rh1 counts that element's sites, in the structure's order.", "The polarisation is averaged over about 0.1 eV.", "Moments that are too large can reverse the polarisation's sign, as they do in iron.", "r²SCAN puts the magnetic metals Cr, Fe and Co too low in energy beside many of their compounds, so one that has been made can seem unstable, most of all where that element is among its competing phases.", "In our tests r²SCAN made most magnetic metals' net moments too large, a few by over half. A weak moment can be several times too large, and even a large one may not be real."], "caution": "Some of these results are doubtful; see the notes after them.", "values": {"magnetic_order": "ferromagnetic", "kind_of_order_is_decided_in_this_method": false, "net_moment_μB_per_formula_unit": 4.49, "magnetisation_T": 0.42, "site_moments_μB": {"Ti": -0.07, "Fe": 3.39, "Ru": 0.24, "Rh1": 0.08, "Rh2": 0.36}, "spin_polarisation_at_fermi_level_percent": 33, "list_of_orders": [{"order": "parallel spins", "energy_meV_per_magnetic_atom": 0}, {"order": "spins opposed in none of the Fe–Fe pairs at 2.99 Å and half at 6.46 Å", "energy_meV_per_magnetic_atom": 5.2}, {"order": "spins opposed in none of the Fe–Fe pairs at 2.99 Å and all at 6.46 Å", "energy_meV_per_magnetic_atom": 23}, {"order": "spins opposed in all of the Fe–Fe pairs at 2.99 Å and all at 6.46 Å", "energy_meV_per_magnetic_atom": 105}]}, "measured": ["Measured on Ti2FeRu2Rh3B2 (P4/mbm): saturation moment per atom 0.22 μB (5 K, at 7 T)."], "structure": {"cell": {"a": 9.045, "b": 9.213, "c": 2.992}, "sites": [["Ti", "4g", 0.1771, 0.3211, 0], ["Fe", "2a", 0, 0, 0], ["Ru", "4h", 0.0718, 0.7856, 0.5], ["Rh", "2d", 0, 0.5, 0.5], ["Rh", "4h", 0.2145, 0.0709, 0.5], ["B", "4g", 0.1229, 0.6287, 0]], "relaxed_in": "r²SCAN", "starting_structure": "a calculated one from the Materials Project"}, "ground_state": {"method": "r²SCAN", "program": "dft", "energy_above_hull_meV_per_atom": 20}, "notes_on_the_results": {"notes": ["By their coarse meshes of k-points, the list's energies can be several meV off.", "The magnetic order is undecided, since the lowest states are too close to rank with confidence. One of them has opposed spins and no net moment, and the values are for another.", "This is the lowest state found from 11 collinear starts. The list's distances and energies, per Fe, are from rougher runs with fewer k-points, on the structure relaxed from parallel spins. With the two compared states relaxed and with the full k-points, the best other state lies 3.3 meV per Fe higher. The list leaves out further states, from +113 up."]}}